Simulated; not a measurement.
{"formula": "MnO(SeO4)", "space_group": "C2/c", "property": "magnetic ordering temperature, exchange couplings and magnons", "method": {"name": "r²SCAN+U (U = 1.7 eV on Mn) fit to collinear orders' energies, with a classical Monte Carlo", "program": "The DFT code and UppASD 6.0.2", "known_error": "On oxides and fluorides with a U it was mostly too low, and came within a quarter of the measured ordering temperature for 7 of 9 in our first test but only 1 of 11 in a second, where it gave 0.1 to 2 times the measured one, and it was far too high for a ferromagnetic iodide."}, "notes": ["These values belong to the calculated collinear order, which may well not be the real one, and another order would have others.", "The couplings are from the energies of collinear orders, with the relaxed crystal held. 19 runs were made, in cells of up to 28 atoms. The k-meshes have 60 to 120 points.", "The Curie–Weiss temperature is much rougher than an ordering temperature, and can have the wrong sign where couplings compete.", "A coupling's neighbours are the number of such pairs that an atom of its first site has, on average.", "With the same couplings, quantum spins S would have mean-field and Curie–Weiss temperatures (S + 1)/S times as large as these classical ones.", "With a U the couplings and magnons may still be too strong. Classical spins order too low, which can hide that in the temperature.", "The remaining notes are on the crystal's structure and ground state.", "In our tests on oxides, the gap in r²SCAN with a U missed measured ones by 0.5 eV on average, and was about as often too wide as too narrow.", "r²SCAN+U can choose the wrong magnetic order, or give one to a crystal that really has none."], "caution": "Some of these results are doubtful; see the notes after them.", "values": {"neel_temperature_K": null, "mean_field_temperature_K": null, "curie_weiss_temperature_K": -287, "model_keeps_the_order": null, "magnon_bandwidth_meV": null, "mean_spins_with_what_they_induce_μB": {"Mn": 3.0}, "chief_couplings": [{"pair": "Mn–Mn", "distance_Å": 3.41, "neighbours": 2, "spins": "opposed", "J_meV": -40.2}, {"pair": "Mn–Mn", "distance_Å": 5.27, "neighbours": 2, "spins": "parallel", "J_meV": 1.4}, {"pair": "Mn–Mn", "distance_Å": 5.53, "neighbours": 4, "spins": "opposed", "J_meV": 0.8}]}, "structure": {"cell": {"a": 6.434, "b": 8.359, "c": 6.822, "beta": 113.72}, "sites": [["Mn", "4a", 0, 0, 0], ["Se", "4e", 0, 0.3172, 0.25], ["O", "4e", 0, 0.9349, 0.25], ["O", "8f", 0.118, 0.2091, 0.1193], ["O", "8f", 0.1895, 0.4323, 0.4322]], "relaxed_in": "r²SCAN+U (U = 1.7 eV on Mn)", "starting_structure": "a calculated one from the Materials Project"}, "ground_state": {"method": "r²SCAN+U", "program": "dft", "energy_above_hull_meV_per_atom": 108, "magnetic_order": "antiferromagnetic"}, "notes_on_the_results": {"notes": ["They are fitted to E = −Σ J e·e over pairs of unit vectors, so a positive J favours parallel spins. There are 7 couplings, out to 6.8 Å, which take in those of longer bonds. Of the couplings, 4 are too small to tell from none, and taken as none. The fit misses the energies by 0.73 meV per spin, where those energies span 84 meV per spin.", "All of one atom's couplings add up to: Mn +79.9 meV. In such a sum each counts as positive where it favours this order. In the model, parallel spins lie 77 meV per spin above this order, with the structure held.", "Cooled in UppASD, the model ends in another collinear order, 0.57 meV per spin below this order. That gain is 1.4% of the cooled state's energy. In that state the Mn–Mn pairs at 5.27 Å that are parallel in this order have a mean cosine of −1.00, and the Mn–Mn pairs at 5.53 Å that are opposed in this order have a mean cosine of +1.00. The gain is under twice what the fit misses its own energies by, so it doesn't show which state is really lower.", "In a classical Monte Carlo (UppASD) the cooled state orders at 39 K, against 314 K in mean field. Since that state isn't the collinear order that was calculated, neither of its temperatures is given as a value. Its couplings of over a twentieth of the strongest join the spins only into chains. The Monte Carlo's figure then rests on what little holds the order together, and on the shape of the sample that was simulated, so it isn't given as a value. Whether and where the real crystal orders would also depend on quantum fluctuations and on the anisotropy, which is left out."]}, "run_times": {"this_property": ["r²SCAN+U single point, 18 runs (spin-polarised): from 9 s (28 atoms, 60 k-points) to 27 s (28 atoms, 64 k-points) on 16 vCPUs (AMD EPYC), summing to 4.8 min.", "r²SCAN+U single point (14 atoms, 120 k-points, spin-polarised): 25 s on 4 vCPUs (AMD EPYC).", "UppASD, classical Heisenberg Monte Carlo temperature scan with the model's ground state (2 spins and 8 couplings per cell, supercells of some thousands of spins): 14 s on 16 vCPUs (Intel Xeon).", "Together these used 82 vCPU-minutes."]}}